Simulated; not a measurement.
{"formula": "Nb3Br8", "space_group": "R-3m", "property": "the optical frequencies, with the atoms that move in each", "method": {"name": "lattice dynamics at Γ, starting from the crystal as relaxed in revPBE+D3", "program": "our DFT code", "run_in": "revPBE+D3", "as_run": ["Our DFT code calculated the vibrations at Γ by perturbation theory in revPBE+D3, for the relaxed crystal."], "in_general": "The harmonic frequencies at the zone centre of the primitive cell are calculated in the ground state's own method and magnetic order, for a metal or an insulator. They leave out the longitudinal shift, anharmonicity and the rest of the zone, so they can't show that a crystal is stable. Against 15 or more crystals' measurements, r²SCAN's and HSE06's highest frequency was typically 2 or 3% off, more if soft. Our DFT code gives the force constants, or VASP the forces on displaced atoms, from which our own scripts take them. The scripts impose the crystal's symmetry and the acoustic sum rule, and find the modes."}, "notes": ["Our DFT code calculated the vibrations at Γ by perturbation theory in revPBE+D3, for the relaxed crystal."], "values": {"lowest_optical_vibration_at_Γ_in_cm⁻¹": 25, "highest_vibration_at_Γ_without_the_longitudinal_shift_in_cm⁻¹": 309}, "structure": {"cell": {"a": 7.03, "c": 37.907}, "sites": [["Nb", "18h", 0.1355, 0.8645, 0.4156], ["Br", "6c", 0, 0, 0.2136], ["Br", "6c", 0, 0, 0.3636], ["Br", "18h", 0.1627, 0.8373, 0.9558], ["Br", "18h", 0.1677, 0.8323, 0.5384]], "relaxed_in": "revPBE+D3", "starting_structure": "a measured one from the Crystallography Open Database"}, "notes_on_the_results": {"notes": ["Optical vibrations at Γ in cm⁻¹, each with the element that has the largest share of its kinetic energy: 25 (×2, 67% Br), 54 (66% Br), 74 (×2, 98% Br), 75 (×2, 99% Br), 87 (×2, 91% Br), 89 (72% Br), 95 (70% Br), 97 (×2, 89% Br), 118 (×2, 84% Br), 123 (×2, 86% Br), 123 (97% Br), 124 (98% Br), 129 (99% Br), 133 (99% Br), 134 (×2, 88% Br), 135 (×2, 90% Br), 143 (95% Br), 143 (100% Br), 146 (100% Br), 147 (91% Br), 148 (×2, 92% Br), 149 (×2, 90% Br), 161 (×2, 89% Br), 164 (×2, 85% Br), 171 (96% Br), 174 (95% Br), 185 (×2, 95% Br), 185 (×2, 97% Br), 195 (84% Br), 203 (87% Br), 204 (×2, 62% Nb), 204 (×2, 61% Nb), 218 (70% Nb), 218 (72% Nb), 250 (×2, 77% Nb), 252 (×2, 76% Nb), 276 (78% Nb), 277 (80% Nb), 281 (×2, 67% Nb), 282 (×2, 67% Nb), 301 (60% Nb), 309 (59% Nb). In a polar crystal these are the transverse frequencies.", "Each element's frequency in cm⁻¹, if one of its atoms moved in every primitive cell, all in step, with the other atoms held, as a root mean square over sites and directions: Nb 221 and Br 153. The root mean square of all the frequencies at Γ, with the three acoustic ones as zero, is 174 cm⁻¹."]}, "run_times": {"this_calculation": ["Our DFT code, revPBE+D3 DFPT Γ-point phonons with their ground state (22 atoms, 196 k-points): 20 min on 16 vCPUs (AMD EPYC)."]}}